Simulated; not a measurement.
{"formula": "WB", "space_group": "I4_1/amd", "property": "plasma frequency and Fermi velocity", "method": {"name": "r²SCAN", "program": "The DFT code and BoltzTraP2 26.3.1", "known_error": "In our tests on 28 metals, its plasma frequencies missed the measured ones by 13% in the median and were mostly too high, most of all in the magnets Fe and FeSn, at 1.7 and 2.6 times the measured."}, "notes": ["BoltzTraP2 interpolated the bands from 244 irreducible k-points. The sums over the Fermi surface are at 300 K, without spin–orbit coupling. The plasma frequency is Drude's, unscreened. All electrons are taken to have one mean free path λ, which isn't calculated. Correlations that make electrons heavier are left out."], "structure": {"origin_choice": 2, "cell": {"a": 3.129, "c": 16.891}, "sites": [["W", "8e", 0, 0.25, 0.0719], ["B", "8e", 0, 0.25, 0.2188]], "relaxed_in": "r²SCAN", "starting_structure": "a measured one from the Crystallography Open Database"}, "values": {"plasma_frequency_eV": 5.9, "rms_fermi_velocity_1e5_m_per_s": 7.04, "resistivity_times_mean_free_path_1e-16_ohm_m2": 10.6, "lowest_plasma_frequency_eV": 4.97, "highest_plasma_frequency_eV": 6.31, "resistivity_times_mean_free_path_along_best_axis_1e-16_ohm_m2": 9.33, "resistivity_times_mean_free_path_along_worst_axis_1e-16_ohm_m2": 14.5}, "ground_state": {"method": "r²SCAN", "program": "dft", "energy_above_hull_meV_per_atom": 0, "magnetic_order": "none"}, "notes_on_the_results": {"notes": ["The plasma frequency is 6.31 eV in the ab plane and 4.97 along c, with a root mean square of 5.90.", "The resistivity times λ is 9.33 × 10⁻¹⁶ Ω m² in the ab plane and 14.5 along c, with a harmonic mean of 10.6."]}, "run_times": {"this_property": ["r²SCAN single point with band energies, 2 runs (8 atoms, 675 k-points): 15 s (bands at 108 k-points) and 17 s (bands at 244 k-points) on 4 vCPUs.", "r²SCAN single point with band energies (8 atoms, 675 k-points, bands at 320 k-points): 3 s on 16 vCPUs (AMD EPYC).", "BoltzTraP2, band interpolation and Boltzmann transport, 2 runs (8 atoms, 5 bands): 13 s (108 irreducible k-points) and 15 s (244 irreducible k-points) on 4 vCPUs (AMD EPYC).", "Together these used 4.8 vCPU-minutes."]}}